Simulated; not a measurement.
{"formula": "Ca4MnO5", "space_group": "I4/m", "property": "altermagnetism and spin splitting", "method": {"name": "r²SCAN+U (U = 1.7 eV on Mn)", "program": "dft", "known_error": "Its classing of a given order agreed with a second analysis for all 137 antiferromagnets in our tests, so it is as sure as the calculated order and structure."}, "notes": ["The remaining notes are on the crystal's structure and ground state.", "In our tests on oxides of divalent Mn or Ni, the gap in r²SCAN with a U was mostly too narrow, by up to 1.8 eV.", "r²SCAN+U can choose the wrong magnetic order, or give one to a crystal that really has none."], "values": {"is_altermagnet": false, "largest_spin_moment_within_a_sphere_μB": 4.33}, "structure": {"cell": {"a": 7.456, "c": 4.746}, "sites": [["Ca", "8h", 0.2027, 0.3994, 0], ["Mn", "2a", 0, 0, 0], ["O", "2b", 0, 0, 0.5], ["O", "8h", 0.0959, 0.7076, 0]], "relaxed_in": "r²SCAN+U (U = 1.7 eV on Mn)", "starting_structure": "a calculated one from the Alexandria database"}, "ground_state": {"method": "r²SCAN+U", "program": "dft", "energy_above_hull_meV_per_atom": 16, "magnetic_order": "antiferromagnetic"}, "notes_on_the_results": {"notes": ["In the calculated order, spins are opposed in all of the Mn–Mn pairs at 4.75 Å and in half at 5.78 Å. The real crystal's pattern can be another.", "It isn't an altermagnet, since a translation takes one spin's atoms to the other's, which makes the two spins' bands the same at every k-point. None of the orders that were searched is one."]}}